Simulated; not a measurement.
{"formula": "SnTa3Se6", "space_group": "P6_3/mcm", "property": "band gap", "method": {"name": "HSE06, without phonons or spin–orbit coupling, but for the values that name the coupling", "program": "dft", "known_error": "In our tests HSE06 closed several narrow gaps, of up to 0.3 eV, and an optical one of 0.75 eV. A zero can also be false where the real crystal has a lower symmetry."}, "notes": ["The calculation keeps the crystal's symmetry, so it could miss a gap that needs orbitals or charges to order, or atoms to pair."], "structure": {"cell": {"a": 6.034, "c": 15.178}, "sites": [["Sn", "2b", 0, 0, 0], ["Ta", "2a", 0, 0, 0.25], ["Ta", "4c", "1/3", "2/3", 0.25], ["Se", "12k", 0.3368, 0, 0.1412]], "relaxed_in": "r²SCAN", "starting_structure": "a guess, made by putting other elements into another crystal's structure, and relaxing or resizing it with learned potentials"}, "values": {"band_gap_eV": 0.0, "band_gap_with_spin_orbit_eV": 0.0}, "ground_state": {"method": "r²SCAN", "program": "dft", "energy_above_hull_meV_per_atom": 7, "band_gap_eV": 0.0, "band_gap_with_spin_orbit_eV": 0.0, "magnetic_order": "none"}, "notes_on_the_results": {"notes": ["When HSE06 is made self-consistent with spin–orbit coupling, there is still no gap."]}, "run_times": {"this_property": ["HSE06 single point with band energies (20 atoms, 50 k-points, bands at 4 k-points): 89 s on 32 vCPUs (Intel Xeon).", "HSE06 single point (20 atoms, 50 k-points): 60 s on 16 vCPUs (Intel Xeon).", "r²SCAN+SOC single point with band energies (20 atoms, 108 k-points, with a search for the band edges over many further k-points): 30 s on 16 vCPUs (Intel Xeon).", "HSE06+SOC single point with band energies (20 atoms, 50 k-points, bands at 2 k-points): 34 min on 8 vCPUs (Intel Xeon).", "Together these used 5.7 vCPU-hours."]}}